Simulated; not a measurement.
{"formula": "MgZnSi2As4", "space_group": "I-4", "property": "vacancy", "of": {"defect": "Zn vacancy", "charge": 0}, "method": {"name": "r²SCAN supercell, relaxed in a fixed cell", "program": "dft", "known_error": "In 25 pure metals the vacancy's energy was 0.3 eV from the measured one on average and up to 1.1 eV off, and five vacancies other than O's in compounds with a gap were 0.2 to 1.1 eV too low; no alloy or metallic compound was checked, and of magnetic compounds only two oxides, whose O vacancies were 0.3 and 0.9 eV too high."}, "notes": ["It is in a supercell of 64 atoms that repeats every 11.5 Å.", "In the compound the chemical potential of Zn is at most its element's, and wherever it is lower, the vacancy costs less by as much.", "This functional tends to spread holes that may really be localised, with a distortion and a deep level, and no starting structure was made to localise a single one.", "Only the neutral defect was calculated, though in a crystal with a gap a charged one may cost less.", "The remaining notes are on the crystal's structure and ground state.", "The gap in r²SCAN is typically 20 to 30% too narrow, by our tests."], "values": {"formation_energy_with_its_atom_put_in_its_element_eV": 2.78, "the_same_with_no_atom_moved_eV": 3.1, "element_as": "hcp Zn (space group P6_3/mmc)", "change_of_net_moment_muB": null}, "structure": {"cell": {"a": 5.742, "c": 10.893}, "sites": [["Mg", "2a", 0, 0, 0], ["Zn", "2c", 0, 0.5, 0.25], ["Si", "2b", 0, 0, 0.5], ["Si", "2d", 0, 0.5, 0.75], ["As", "8g", 0.2253, 0.2425, 0.6282]], "relaxed_in": "r²SCAN", "starting_structure": "a calculated one from the Open Quantum Materials Database"}, "ground_state": {"method": "r²SCAN", "program": "dft", "energy_above_hull_meV_per_atom": 14, "magnetic_order": "none"}, "notes_on_the_results": {"notes": ["Relaxing moves the nearest atoms: 4 As by 0.16 Å inwards.", "It has no moment. A state with 1.7 μB lies 0.07 eV lower in this cell. It was set aside, since it lies higher once each has its estimated correction for band filling. That estimate is rough for such a vacancy, so its moment is unsure. The crystal's gap in r²SCAN is 1.49 eV, and the vacancy leaves 2.0 holes in the valence band or near it. Electrons or holes crowd the band of so small a cell, and an estimate of that, 0.09 eV, has been taken off the energy.", "A learned potential (PET-OMat) gave DFT its first guess, and found no other low minimum by pushing the atoms around this vacancy. Two further starting structures for DFT had a new bond between two of the vacancy's anions. Those gave no clearly lower form."]}, "run_times": {"this_property": ["The learned potential PET-OMat, relaxations of a supercell with a vacancy (63 atoms, 1 defect position): 36 s on 16 vCPUs (AMD EPYC).", "r²SCAN relaxation in a fixed cell, 7 runs (9 k-points): from 30 s (64 atoms, 4 steps) to 77 s (63 atoms, spin-polarised, 4 steps) on 16 vCPUs (AMD EPYC), summing to 6.4 min.", "r²SCAN single point, 8 runs (63 atoms): from 14 s (9 k-points) to 62 s (9 k-points, spin-polarised) on 16 vCPUs (AMD EPYC), summing to 5.5 min.", "r²SCAN single point, 2 runs (8 atoms): 15 s (72 k-points) and 17 s (128 k-points) on 4 vCPUs (Intel Xeon).", "Together these used 3.4 vCPU-hours.", "Its runs, timed or not, include those on the perfect crystal, but not any shared ones behind its element's energy."]}}